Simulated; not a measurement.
{"formula": "KPuGe2Br8", "space_group": "P-1", "property": "relaxed structure and formation energy", "method": {"name": "r²SCAN+rVV10", "program": "dft", "known_error": "On compounds of Pa to Cm in our tests, with or without rVV10, it missed over 50 measured formation enthalpies by 0.07 to 0.08 eV per atom and 147 volumes by 2.2% on average."}, "notes": ["A learned potential took the relaxation's first steps, and DFT finished it. No distortion of lower symmetry was looked for, except any that an order of spins or orbitals brings, so the crystal may be unstable against one.", "The values with spin–orbit coupling rest on a further run, with no atom moved and the spins started along c. All the others leave it out. With Pa to Cm we haven't tested the coupling's effect on the formation energy against measurement, and it can differ much between functionals and between programs.", "The hull is built from a list of measured and predicted phases of these elements, in the same method. Most of those were relaxed by a learned potential and then loosely by DFT, which in a few left the potential's cell as it was.", "In our tests the cohesive energies of Th to Cm missed by up to 1 eV per atom.", "The density takes Pu's mass number as 244.", "A label such as Br1 counts that element's sites, in the structure's order.", "Our list of phases has no other structure of this formula, so none was compared.", "A partly filled 5f shell has several states in r²SCAN, and a calculation can end in one that is up to 0.1 eV per atom above the lowest, with another gap and another ranking of the magnetic orders.", "The moments on plutonium are the spins alone, without the orbital moment, which opposes the spin and is usually as large or larger. The real moments on plutonium, and their order, may be quite different, or they may vanish. With five 5f electrons plutonium's real moment is about 1 μB at most, and with six it is zero, so a larger spin here doesn't mean a larger real moment.", "Plutonium has no stable isotope, so this crystal is radioactive.", "With spin–orbit coupling a gap in r²SCAN+rVV10 is usually too narrow, so it needn't be nearer the real one than the gap without.", "r²SCAN+rVV10 can choose the wrong magnetic order, or give one to a crystal that really has none."], "caution": "Some of these results are doubtful; see the notes after them.", "structure": {"cell": {"a": 6.415, "b": 7.1, "c": 9.002, "alpha": 85.32, "beta": 87.23, "gamma": 88.43}, "sites": [["K", "1a", 0, 0, 0], ["Pu", "1b", 0, 0, 0.5], ["Ge", "2i", 0.479, 0.474, 0.2483], ["Br", "2i", 0.2489, 0.8261, 0.275], ["Br", "2i", 0.2455, 0.3415, 0.4766], ["Br", "2i", 0.2744, 0.856, 0.7267], ["Br", "2i", 0.2567, 0.3728, 0.055]], "relaxed_in": "r²SCAN+rVV10", "before_relaxation": {"source": "a calculated one from the Alexandria database", "space_group": "P-1", "cell": {"a": 6.692, "b": 7.334, "c": 9.198, "alpha": 86.3, "beta": 88.09, "gamma": 86.38}, "sites": [["K", "1a", 0, 0, 0], ["Pu", "1b", 0, 0, 0.5], ["Ge", "2i", 0.4589, 0.4583, 0.251], ["Br", "2i", 0.233, 0.8152, 0.2827], ["Br", "2i", 0.2376, 0.3251, 0.4676], ["Br", "2i", 0.2666, 0.8513, 0.7238], ["Br", "2i", 0.2715, 0.3614, 0.0444]]}}, "values": {"formation_energy_eV_per_atom": -1.208, "energy_above_hull_meV_per_atom": 67, "cohesive_energy_eV_per_atom": 3.26, "band_gap_eV": 1.05, "gap_is_direct": false, "least_direct_gap_eV": 1.07, "density_g_per_cm3": 4.34, "volume_Å3_per_atom": 34.01, "magnetic_order": "ferromagnetic", "kind_of_order_is_decided_in_this_method": false, "net_moment_μB_per_formula_unit": 5.0, "formation_energy_with_spin_orbit_eV_per_atom": -1.197, "band_gap_with_spin_orbit_eV": 0.86, "dimensions_of_bonding": 3, "is_polar": false, "nearest_neighbours_Å": {"Ge–Br": 2.46, "Pu–Br": 2.86, "K–Br": 3.16}, "neighbours": {"K": "6 Br (2 at 3.16, 2 at 3.18 and 2 at 3.24 Å) [KBr₆ octahedron, angles 78 to 102°]", "Pu": "6 Br (2 at 2.86, 2 at 2.87 and 2 at 2.92 Å) [PuBr₆ octahedron, angles 86 to 94°]", "Ge": "5 Br (4 at 2.46 to 2.89 and 1 at 3.27 Å) [1 more Br at 3.47 Å]", "Br1 and Br3": "1 Pu at 2.86 to 2.87 Å, 1 Ge at 2.79 to 2.89 Å and 1 K at 3.16 to 3.18 Å", "Br2": "1 Ge at 2.61 Å and 1 Pu at 2.92 Å", "Br4": "2 Ge at 2.46 and 3.27 Å and 1 K at 3.24 Å"}, "lowest_mixture_of_other_formulas": [{"formula": "GeBr2", "space_group": "P2_1/c", "share_of_atoms": 0.5, "formation_energy_eV_per_atom": -0.563, "structure_is_from": "the Materials Project"}, {"formula": "K2PuBr5", "space_group": "Pnma", "share_of_atoms": 0.333, "formation_energy_eV_per_atom": -2.012, "structure_is_by_analogy": true}, {"formula": "PuBr3", "space_group": "C2/m", "share_of_atoms": 0.167, "formation_energy_eV_per_atom": -1.936, "structure_is_from": "the Materials Project"}], "energy_above_that_mixture_meV_per_atom": 67}, "notes_on_the_results": {"notes": ["The lowest orders that were compared lie within 1 meV per magnetic atom of each other, so in this method the crystal would order only below about 10 K, if at all, unless other pairs of spins couple more strongly.", "Through its 6 Br, Pu shares corners with 6 Ge. Through its 5 Br, Ge shares an edge with 1 Ge, and corners with 3 Pu. That count leaves out K.", "The formation energy is relative to bcc K, distorted δ-Pu (not its usual form, antiferromagnetic in r²SCAN+rVV10, unlike the real metal), diamond Ge and solid Br₂.", "The magnetic order is undecided, since the lowest states are too close to rank with confidence.", "The band gap is indirect, from Γ to the zone-boundary point k = (0.5, 0.5, 0). Both edges of the gap belong to the majority spin. The least direct gap within one spin lies at a point near k = (0.38, 0.37, −0.04). r²SCAN puts the filled 5f levels of plutonium too high and the empty ones too low, so the real gap may be much wider than r²SCAN's, as it was by 1.5 to 2 eV in our tests of three dioxides. Here k is in the reciprocal axes of the conventional cell."]}, "run_times": {"relaxation_and_ground_state": ["The learned potential PET-OMat, first guess at the structure, which DFT may not use (12 atoms): 8 s on 4 vCPUs (AMD EPYC).", "r²SCAN+rVV10 single point, 13 runs (spin-polarised): from 13 s (12 atoms, 24 k-points, light settings) to 1.7 min (24 atoms, 16 k-points, light settings) on 16 vCPUs, summing to 6.8 min.", "r²SCAN+rVV10 relaxation, 5 runs (spin-polarised): from 2.4 min (12 atoms, 96 k-points, 2 steps) to 6.1 min (12 atoms, 24 k-points, 19 steps) on 16 vCPUs, summing to 17 min.", "r²SCAN+rVV10 single point with band energies, 3 runs (12 atoms, spin-polarised): from 40 s (18 k-points, bands at 20 k-points) to 91 s (96 k-points, bands at 114 k-points) on 16 vCPUs, summing to 3.5 min.", "r²SCAN+rVV10+SOC single point with band energies, 2 runs (12 atoms, 18 k-points): 4.1 min (bands at 20 k-points) and 22 min (with a search for the band edges over many further k-points) on 16 vCPUs.", "Together these used 14 vCPU-hours."]}}